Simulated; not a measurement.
{"formula": "Hf2Zr2N3", "space_group": "C2/m", "property": "plasma frequency and Fermi velocity", "method": {"name": "r²SCAN", "program": "The DFT code and BoltzTraP2 26.3.1", "known_error": "In our tests on 28 metals, its plasma frequencies missed the measured ones by 13% in the median and were mostly too high, most of all in the magnets Fe and FeSn, at 1.7 and 2.6 times the measured."}, "notes": ["BoltzTraP2 interpolated the bands from 531 irreducible k-points. The sums over the Fermi surface are at 300 K, without spin–orbit coupling. The plasma frequency is Drude's, unscreened. All electrons are taken to have one mean free path λ, which isn't calculated. Correlations that make electrons heavier are left out."], "values": {"plasma_frequency_eV": 4.07, "rms_fermi_velocity_1e5_m_per_s": 5.03, "resistivity_times_mean_free_path_1e-16_ohm_m2": 15.8, "lowest_plasma_frequency_eV": 3.63, "highest_plasma_frequency_eV": 4.62, "resistivity_times_mean_free_path_along_best_axis_1e-16_ohm_m2": 12.4, "resistivity_times_mean_free_path_along_worst_axis_1e-16_ohm_m2": 20.0}, "structure": {"cell": {"a": 10.787, "b": 3.247, "c": 5.536, "beta": 102.08}, "sites": [["Hf", "4i", 0.132, 0, 0.3644], ["Zr", "4i", 0.3755, 0, 0.1289], ["N", "2a", 0, 0, 0], ["N", "4i", 0.2506, 0, 0.7487]], "relaxed_in": "r²SCAN", "starting_structure": "a calculated one from the Alexandria database"}, "ground_state": {"method": "r²SCAN", "program": "dft", "energy_above_hull_meV_per_atom": 31, "magnetic_order": "none"}, "notes_on_the_results": {"notes": ["The plasma frequency is 4.62 eV along b, 3.89 at 5° from c and 3.63 at 5° from the normal to the bc plane, with a root mean square of 4.07.", "The resistivity times λ is 12.4 × 10⁻¹⁶ Ω m² along b, 16.8 at 29° from c and 20.0 at 29° from the normal to the bc plane, with a harmonic mean of 15.8."]}, "run_times": {"this_property": ["r²SCAN single point with band energies, 3 runs (7 atoms, 432 k-points): from 6 s (bands at 248 k-points) to 8 s (bands at 320 k-points) on 16 vCPUs (AMD EPYC), summing to 21 s.", "BoltzTraP2, band interpolation and Boltzmann transport, 2 runs (7 atoms, 3 bands): 4 s (248 irreducible k-points) and 5 s (531 irreducible k-points) on 4 vCPUs (AMD EPYC).", "Together these used 6.2 vCPU-minutes."]}}